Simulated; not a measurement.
{"series": "Permittivity and gap: perovskite ATiO₃ with 2 La for A and 2 Ga for Ti in 8 formula units, with its cations in a quasi-random order, stress-free", "what_changes": "A", "about": "These values are gathered from the members' own records, and the series may have further members that aren't given here. A pair of members is compared in the methods that have both. The methods disagree on it if two put it in opposite orders, each by more than any stated margin, and it's otherwise too close to tell if one is within that margin. Signs are counted likewise. A percentage is null where the mean size is within the margin. Agreement between methods doesn't show that they're right.", "quantities": [{"quantity": "1000 over the mean static permittivity"}, {"quantity": "the permittivity between fields of ±1 MV/cm along the most polarisable axis", "methods_and_checks": ["DFT in VASP at 0 K, in small ordered cells, from structures that the learned potential PET-MAD proposed. Each functional has its own relaxations. Of the checks against measurements that bear on such cells, r²SCAN+rVV10 passed none and missed 1, as the members' records say. A doped cell is one arrangement in one shape of cell, either of which can decide the sign of a change."], "agreement": {"margin": 5.0, "all methods": {"on_each_pair's_order": {"agree": 3, "disagree": 0}}}}, {"quantity": "the gap, in eV", "methods_and_checks": ["DFT in VASP at 0 K, in small ordered cells, from structures that the learned potential PET-MAD proposed. Each functional has its own relaxations, but for the hybrids and any G₀W₀, which are on the r²SCAN+rVV10 structures. Of the checks against measurements that bear on such cells, HSE06 passed 1 and missed none, as the members' records say. A doped cell is one arrangement in one shape of cell, either of which can decide the sign of a change."], "agreement": {"margin": 0.02, "all methods": {"on_each_pair's_order": {"agree": 2, "disagree": 1}}}}]}